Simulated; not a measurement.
{"formula": "Li2HgPdBr6", "space_group": "P1", "property": "Bader charges", "method": {"name": "r²SCAN+rVV10, with Bader's analysis of the density", "program": "our DFT code", "known_error": "In our tests on over 100 crystals, our DFT code's and VASP's mean charges of an element differed by 0.01 e in the median, and by about 0.3 e at most, in perchlorates, where our DFT code's match a calculation with all the electrons."}, "notes": ["Sites are numbered by element in the order of the structure's list, and are given only where an element's atoms differ by 0.05 e or more.", "A Bader charge is not an oxidation state: in a salt it's usually smaller, and in an alloy it also counts how the atoms share the space.", "Our own script averages the atoms' charges, and gives any maximum of the density on a bond between two like atoms of a non-metal or metalloid to those atoms.", "The values leave out spin–orbit coupling.", "The remaining notes are on the crystal's structure and ground state.", "In our tests on compounds of Rh, Ir, Pd, Pt or Au with oxygen or a halogen, the gap in r²SCAN+rVV10 was typically 30 to 50% narrower than HSE06's, which may itself be too wide."], "caution": "The crystal's structure or ground state is in some doubt; see the notes after the results.", "structure": {"cell": {"a": 6.543, "b": 7.152, "c": 6.806, "alpha": 70.81, "beta": 67.91, "gamma": 64.57}, "sites": [["Li", "1a", 0, 0, 0], ["Li", "1a", 0.4136, 0.4998, 0.5743], ["Hg", "1a", 0.2945, 0.0647, 0.3503], ["Pd", "1a", 0.7921, 0.5486, 0.8483], ["Br", "1a", 0.0805, 0.8239, 0.3963], ["Br", "1a", 0.1721, 0.3119, -0.0843], ["Br", "1a", 0.4132, 0.7724, 0.7647], ["Br", "1a", 0.5375, 0.2844, 0.2728], ["Br", "1a", 0.7433, 0.7733, 0.0807], ["Br", "1a", 0.833, 0.2986, 0.648]], "relaxed_in": "r²SCAN+rVV10", "starting_structure": "a calculated one from the Alexandria database"}, "values": {"mean_charges_e": {"Li": 0.91, "Hg": 0.71, "Pd": 0.5, "Br": -0.51}, "charges_of_unlike_sites_e": {"Br1": -0.5, "Br2": -0.52, "Br3": -0.54, "Br4": -0.47, "Br5": -0.5, "Br6": -0.5}, "mean_basin_volumes_Å3": {"Li": 4.0, "Hg": 22.8, "Pd": 18.6, "Br": 35.3}}, "ground_state": {"method": "r²SCAN+rVV10", "program": "our DFT code", "energy_above_hull_meV_per_atom": 48, "magnetic_order": "none"}, "notes_on_the_results": {"notes": ["The remaining notes are on the crystal's structure and ground state.", "The crystal's relaxation moved far from the starting structure."]}, "run_times": {"this_property": ["Our DFT code, r²SCAN+rVV10 single point with Bader charges (10 atoms, 150 k-points): 17 s on 16 vCPUs (Intel Xeon)."]}}